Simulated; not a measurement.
{"series": "Loss of OtBu from Mo(OtBu)ₙ as a radical, in the gas", "what_changes": "the number of ligands, n", "about": "These values are gathered from the members' own records, and the series may have further members that aren't given here. A pair of members is compared in the methods that have both. The methods disagree on it if two put it in opposite orders, each by more than any stated margin, and it's otherwise too close to tell if one is within that margin. Signs are counted likewise. A percentage is null where the mean size is within the margin. Agreement between methods doesn't show that they're right.", "quantities": [{"quantity": "the reaction's enthalpy at 298 K, in kJ/mol", "methods_and_checks": ["Single points, in Gaussian bases, on PBE0-D3(BJ) structures, with shared vibrational and spin–orbit terms. CCSD(T) is in a triple-zeta basis, with MP2's correction to quadruple zeta. A member may never have been made. The check that follows covers only the members that are marked as within it. On 30 measured transition metals' bond enthalpies (nearly all to F, Cl or methyl, and none of them to Zr or Hf), ωB97M-V is off by a mean of 18 kJ/mol (4.8%), and passes the marks that were set beforehand."], "members": [{"member": "Mo(OtBu)6", "ωB97M-V": 181.8, "PBE0-D3(BJ)": 188.1, "r²SCAN-D4": 220.8, "ωB97M(2)": 211.1}, {"member": "Mo(OtBu)5", "note": "The methods disagree on the spin of Mo(OtBu)4: the triplet is lower in PBE0-D3(BJ) and r²SCAN-D4. Every value is for the singlet.", "ωB97M-V": 261.2, "PBE0-D3(BJ)": 264.2, "r²SCAN-D4": 275.0, "ωB97M(2)": 272.5}, {"member": "Mo(OtBu)4", "note": "The methods disagree on the spin of Mo(OtBu)4: the triplet is lower in PBE0-D3(BJ) and r²SCAN-D4. Every value is for the singlet.", "ωB97M-V": 319.6, "PBE0-D3(BJ)": 298.5, "r²SCAN-D4": 316.3, "ωB97M(2)": 345.5}], "agreement": {"margin": 4.0, "all methods": {"on_each_member's_sign": {"agree": 3, "disagree": 0}, "on_each_pair's_order": {"agree": 3, "disagree": 0}}, "PBE0-D3(BJ) against ωB97M-V": {"on_each_member's_sign": {"agree": 3, "disagree": 0}, "on_each_pair's_order": {"agree": 3, "disagree": 0}, "mean_difference": -3.93, "mean_absolute_difference_as_percent_of_the_mean_size": 4.0, "mean_absolute_difference_in_changes_between_members_as_percent_of_their_mean_size": 19.9}, "r²SCAN-D4 against ωB97M-V": {"on_each_member's_sign": {"agree": 3, "disagree": 0}, "on_each_pair's_order": {"agree": 3, "disagree": 0}, "mean_difference": 16.5, "mean_absolute_difference_as_percent_of_the_mean_size": 7.4, "mean_absolute_difference_in_changes_between_members_as_percent_of_their_mean_size": 30.7}, "ωB97M(2) against ωB97M-V": {"on_each_member's_sign": {"agree": 3, "disagree": 0}, "on_each_pair's_order": {"agree": 3, "disagree": 0}, "mean_difference": 22.2, "mean_absolute_difference_as_percent_of_the_mean_size": 8.7, "mean_absolute_difference_in_changes_between_members_as_percent_of_their_mean_size": 13.1}}}, {"quantity": "the length of the bond that breaks, in Å", "methods_and_checks": ["Relaxed in PBE0-D3(BJ), in the DFT code. On 33 measured gas-phase bond lengths, PBE0-D3(BJ) is off by a mean of 0.009 Å (0.5%), and passes the marks that were set beforehand."], "members": [{"member": "Mo(OtBu)6", "PBE0-D3(BJ)": 1.894}, {"member": "Mo(OtBu)5", "PBE0-D3(BJ)": 1.931}, {"member": "Mo(OtBu)4", "PBE0-D3(BJ)": 1.855}]}]}